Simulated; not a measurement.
{"formula": "VOF", "space_group": "P2_1", "property": "relaxed structure and formation energy", "method": {"name": "r²SCAN+U (U = 1 eV on V)", "program": "dft", "known_error": "On oxides and halides with a U in our tests, it missed measured formation enthalpies by 0.03 eV per atom and volumes by 1% on average. Its competing phases and elements may have used any of our builds. Put on one zero, their energies agreed within 0.13 meV per atom in nine of ten, but about one magnetic run in fifty ended in another state."}, "notes": ["A learned potential took the relaxation's first steps, and DFT finished it. No distortion of lower symmetry was looked for, except any that an order of spins or orbitals brings, so the crystal may be unstable against one.", "The hull is built from a list of measured and predicted phases of these elements, in the same method. Most of those were relaxed by a learned potential and then loosely by DFT, which in a few left the potential's cell as it was.", "The energies of the metals with a U, and of O₂, F₂ and Cl₂, each have a shift that is fitted to measured formation enthalpies.", "In our tests on fluorides of Cr and Co, the method favoured the metal's higher valence by about 0.2 eV per metal atom, which bears on the energy above the hull.", "A label such as V1 counts that element's sites, in the structure's order.", "The formation energy is relative to V's fitted energy, O₂'s fitted energy and F₂'s fitted energy.", "The relaxed crystal is itself among the listed phases, one from the Materials Project.", "In our tests on oxides, the gap in r²SCAN with a U missed measured ones by 0.5 eV on average, and was about as often too wide as too narrow.", "r²SCAN+U can choose the wrong magnetic order, or give one to a crystal that really has none."], "caution": "Some of these results are doubtful; see the notes after them.", "structure": {"cell": {"a": 4.623, "b": 4.637, "c": 9.231, "beta": 90.21}, "sites": [["V", "2a", 0.211, 0, 0.0835], ["V", "2a", 0.2208, 0.9912, 0.7487], ["V", "2a", 0.2803, 0.0522, 0.4168], ["O", "2a", 0.0555, 0.1975, 0.9158], ["O", "2a", 0.0651, 0.2054, 0.2517], ["O", "2a", 0.435, 0.8427, 0.583], ["F", "2a", 0.0409, 0.2314, 0.5831], ["F", "2a", 0.4417, 0.7894, 0.9167], ["F", "2a", 0.4627, 0.8174, 0.2492]], "relaxed_in": "r²SCAN+U (U = 1 eV on V)", "before_relaxation": {"source": "a calculated one from the Alexandria database", "space_group": "P2_1", "cell": {"a": 4.713, "b": 4.725, "c": 9.391, "beta": 90.13}, "sites": [["V", "2a", 0.2128, 0, 0.0838], ["V", "2a", 0.2205, 0.9928, 0.7488], ["V", "2a", 0.2801, 0.0528, 0.4168], ["O", "2a", 0.0547, 0.196, 0.9153], ["O", "2a", 0.0665, 0.2053, 0.2522], ["O", "2a", 0.4334, 0.8442, 0.583], ["F", "2a", 0.0405, 0.2322, 0.5831], ["F", "2a", 0.4423, 0.7915, 0.9172], ["F", "2a", 0.4632, 0.8175, 0.249]]}}, "values": {"formation_energy_eV_per_atom": -2.84, "energy_above_hull_meV_per_atom": 6, "band_gap_eV": 0.78, "gap_is_direct": false, "least_direct_gap_eV": 0.81, "density_g_per_cm3": 4.33, "volume_Å3_per_atom": 10.99, "magnetic_order": "ferromagnetic", "kind_of_order_is_decided_in_this_method": true, "net_moment_μB_per_formula_unit": 2.0, "dimensions_of_bonding": 3, "is_polar": true, "nearest_neighbours_Å": {"V–O": 1.87, "V–F": 2.06}, "neighbours": {"V1, V2 and V3": "3 O at 1.87 to 1.97 Å and 3 F at 2.06 to 2.12 Å [VO₃F₃ octahedron, uneven bonds, angles 79 to 106°]", "O1, O2 and O3": "3 V at 1.87 to 1.97 Å", "F1, F2 and F3": "3 V at 2.06 to 2.12 Å"}, "shortest_distances_of_other_pairs_Å": {"V–V": 3.09}, "lowest_mixture_of_other_formulas": [{"formula": "V2O3", "space_group": "C2/c", "share_of_atoms": 0.556, "formation_energy_eV_per_atom": -2.517, "structure_is_from": "the Materials Project"}, {"formula": "VF3", "space_group": "R-3c", "share_of_atoms": 0.444, "formation_energy_eV_per_atom": -3.192}], "energy_above_that_mixture_meV_per_atom": -24}, "measured": ["Measured on VOF (rutile, P42/mnm): density 4.46 g/cm³ (directly observed density).", "Measured on VOF (rutile, P42/mnm): density 4.41 g/cm³ (X-ray density, X-ray cell)."], "notes_on_the_results": {"notes": ["Through its 3 O and 3 F, each V shares edges with 2 V, and corners with 8 V (V–O/F–V 126 to 133°).", "The crystal lies 6 meV per atom above another structure of this formula, one from our own calculations in space group Pmn2_1. That structure has a formation energy of −2.847 eV per atom and 11.0 Å³ per atom, and is listed with 6 atoms in its primitive cell. On its own mesh of k-points, that structure's gap is 0.7 eV in r²SCAN+U (a full calculation may find another magnetic order, and a gap that differs by about 1 eV).", "Occupations of the d shells' natural orbitals, out of 1 for each spin, with U = 1 eV on V: V1, majority 0.98, 0.95, 0.26, 0.23, 0.19 and minority 0.20, 0.18, 0.10, 0.08, 0.06; V2, majority 0.98 × 2, 0.30, 0.20, 0.17 and minority 0.22, 0.14, 0.11, 0.06 × 2; V3, majority 0.98 × 2, 0.31, 0.19, 0.17 and minority 0.22, 0.14, 0.12, 0.06 × 2.", "The electrons with a U may settle in several states, and this is the lowest that a search found in this cell.", "The band gap is indirect, from a point near k = (0.08, 0, −0.24) to a point near k = (0.01, 0.19, −0.03). Both edges of the gap belong to the majority spin. The least direct gap within one spin lies at a point near k = (0.06, 0.02, −0.28). Here k is in the reciprocal axes of the conventional cell."]}, "run_times": {"relaxation_and_ground_state": ["The learned potential PET-OMat, first guess at the structure, which DFT may not use (18 atoms): 13 s on 4 vCPUs (AMD EPYC).", "r²SCAN+U single point, 9 runs (18 atoms): from 15 s (24 k-points, spin-polarised, light settings) to 34 s (64 k-points, spin-polarised, light settings) on 4 vCPUs (AMD EPYC), summing to 4.0 min.", "r²SCAN+U single point, 36 runs (spin-polarised): from 11 s (36 atoms, 32 k-points, light settings) to 42 s (72 atoms, 16 k-points, light settings) on 16 vCPUs (AMD EPYC), summing to 12 min.", "r²SCAN+U search for the lowest filling of the orbitals, 2 runs (18 atoms, 18 k-points, spin-polarised, light settings): 21 to 89 s each on 4 vCPUs (AMD EPYC).", "r²SCAN+U relaxation, 4 runs (spin-polarised): from 19 s (18 atoms, 48 k-points, 6 steps) to 42 s (36 atoms, 50 k-points, 5 steps) on 16 vCPUs (AMD EPYC), summing to 2.2 min.", "r²SCAN+U single point with band energies, 3 runs (18 atoms, 196 k-points, spin-polarised): from 27 s (bands at 35 k-points) to 40 s (bands at 157 k-points) on 16 vCPUs (AMD EPYC), summing to 95 s.", "Together these used 4.5 vCPU-hours."]}}